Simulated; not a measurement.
{"formula": "NaAgUSe3", "space_group": "Cmcm", "property": "band gap", "method": {"name": "HSE06, without phonons or spin–orbit coupling", "program": "dft", "known_error": "We have no test on such magnets, and in our tests on four magnetic dioxides of actinides HSE06 missed the measured gap by 0.3 eV on average."}, "notes": ["Whether the gap is direct is judged in the zone of the magnetic cell, which is twice as large as the crystal's primitive cell and folds its bands.", "HSE06 with spin–orbit coupling isn't set up here for magnets.", "Spin–orbit coupling, which is left out, splits a partly filled f shell, and may change this gap markedly.", "The remaining notes are on the crystal's structure and ground state.", "A partly filled 5f shell has several states in r²SCAN, and a calculation can end in one that is up to 0.1 eV per atom above the lowest, with another gap and another ranking of the magnetic orders.", "The ground state's moments on uranium are the spins alone, without the orbital moments that spin–orbit coupling brings. The real moments on uranium, and their order, may be quite different, or they may vanish.", "r²SCAN puts the filled 5f levels of uranium too high and the empty ones too low, so the real gap may be much wider than r²SCAN's.", "r²SCAN+rVV10 can choose the wrong magnetic order, or give one to a crystal that really has none."], "caution": "The crystal's structure or ground state is in some doubt; see the notes after the results.", "structure": {"cell": {"a": 4.185, "b": 13.396, "c": 10.801}, "sites": [["Na", "4c", 0, 0.2485, 0.25], ["Ag", "4c", 0, 0.5346, 0.25], ["U", "4a", 0, 0, 0], ["Se", "4c", 0, 0.9142, 0.25], ["Se", "8f", 0, 0.3606, 0.5507]], "relaxed_in": "r²SCAN+rVV10", "starting_structure": "a calculated one from the Open Quantum Materials Database"}, "values": {"band_gap_eV": 2.16, "gap_type": "indirect, but nearly direct", "least_direct_gap_eV": 2.19, "band_gap_with_spin_orbit_eV": null}, "ground_state": {"method": "r²SCAN+rVV10", "program": "dft", "energy_above_hull_meV_per_atom": 14, "band_gap_eV": 0.66, "magnetic_order": "antiferromagnetic"}, "notes_on_the_results": {"notes": ["The remaining notes are on the crystal's structure and ground state.", "In its magnetic order, a distortion strains the crystal by up to 0.3% and shifts atoms by up to 0.01 Å, which is averaged out in the structure that is given."]}, "run_times": {"this_property": ["HSE06 single point with band energies, 2 runs (24 atoms, 12 k-points, bands at 7 k-points, spin-polarised): 27 to 72 min each on 32 vCPUs (AMD EPYC).", "PBEsol+U single point, 2 runs (24 atoms, 4 k-points, spin-polarised): 43 s to 8.2 min each on 4 vCPUs (Intel Xeon).", "PBEsol+U search for the lowest filling of the orbitals (24 atoms, 4 k-points, spin-polarised, light settings): 13 min on 4 vCPUs (Intel Xeon).", "Together these used 54 vCPU-hours."]}}